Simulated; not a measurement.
{"formula": "K3Gd3P4S16", "space_group": "C2/c", "property": "Bader charges", "method": {"name": "r²SCAN+rVV10, with Bader's analysis of the density", "program": "our DFT code", "known_error": "In our tests on over 100 crystals, our DFT code's and VASP's mean charges of an element differed by 0.01 e in the median, and by about 0.3 e at most, in perchlorates, where our DFT code's match a calculation with all the electrons."}, "notes": ["A Bader charge is not an oxidation state: in a salt it's usually smaller, and in an alloy it also counts how the atoms share the space.", "Our own script averages the atoms' charges, and gives any maximum of the density on a bond between two like atoms of a non-metal or metalloid to those atoms.", "The remaining notes are on the crystal's structure and ground state.", "The gap in r²SCAN+rVV10 is typically 20 to 30% too narrow, by our tests.", "r²SCAN+rVV10 can choose the wrong magnetic order, or give one to a crystal that really has none."], "caution": "Some of these results are doubtful; see the notes after them.", "structure": {"cell": {"a": 15.991, "b": 11.561, "c": 14.473, "beta": 90.6}, "sites": [["K", "4a", 0, 0, 0], ["K", "8f", 0.2091, 0.1789, 0.338], ["Gd", "4e", 0, 0.7504, 0.25], ["Gd", "8f", 0.1301, 0.3823, 0.0124], ["P", "8f", 0.0817, 0.3164, 0.5228], ["P", "8f", 0.185, 0.1463, 0.8605], ["S", "8f", 0.0068, 0.2626, 0.4161], ["S", "8f", 0.0194, 0.4362, 0.6045], ["S", "8f", 0.0915, 0.0484, 0.8056], ["S", "8f", 0.1113, 0.1826, 0.6071], ["S", "8f", 0.1584, 0.3169, 0.8272], ["S", "8f", 0.1853, 0.3956, 0.4729], ["S", "8f", 0.1863, 0.1329, 0.0015], ["S", "8f", 0.2012, 0.3985, 0.189]], "relaxed_in": "r²SCAN+rVV10", "starting_structure": "a calculated one from the Materials Project"}, "values": {"mean_charges_e": null}, "ground_state": {"method": "r²SCAN+rVV10", "program": "our DFT code", "energy_above_hull_meV_per_atom": 0, "magnetic_order": "ferromagnetic", "kind_of_order_is_decided_in_this_method": false}, "notes_on_the_results": {"notes": ["A run for this analysis departs from the ground state's: a moment differs by 13.98 μB. So one of the two isn't converged, or they are in different states. For that reason its figures, which follow, don't count as the crystal's values.", "Bader charges, in e, as each element's mean: K +0.85, Gd +1.95, P +1.59 and S −0.92.", "The atoms' regions have mean volumes, in Å³, of: K 21.2, Gd 16.6, P 9.9 and S 30.6. They leave out 4% of the cell, where the density is under 0.001 electrons per bohr³.", "The remaining notes are on the crystal's structure and ground state.", "The magnetic order is undecided, since the lowest states are too close to rank with confidence."]}, "run_times": {"this_property": ["Our DFT code, r²SCAN+rVV10 single point with Bader charges (52 atoms, 32 k-points, spin-polarised): 9.4 min on 16 vCPUs (AMD EPYC)."]}}